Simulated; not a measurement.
{"material": "amorphous Sc₀.₆Y₀.₄O₁.₅ on monolayer MoS₂", "family": "amorphous insulators on monolayer channels", "design": {"channel": "MoS2", "host": "Sc", "guest": "Y", "share": 0.4, "nitrogen": 0}, "what": "one periodic stack of amorphous Sc₀.₆Y₀.₄O₁.₅ and monolayer MoS₂, with two interfaces", "formula": "Mo12Sc28Y18H8O73S24", "method": "A stack is periodic, with one perfect trigonal prismatic sheet of 12 formula units between the two faces of a film of the insulator. The film was melted and quenched alone by the learned potential PET-MAD, with every mass set to 25 u, and four hydrogens on each face, which extra anions balance (two H₂O in an oxide). Restraints kept it within 21 Å, the anions apart, and each hydrogen on an anion near its face. That potential, with D3's dispersion, laid the sheet on the film and set the stack's height. Then r²SCAN+rVV10 relaxed its atoms for up to about eight steps at Γ, and r²SCAN at one other k-point lined up the sheet and the film's middle by the potentials at their atoms. The insulator's edges are medians over 6 cells of the glass alone, which PET-MAD quenched and r²SCAN relaxed. They are from PBE0 with 1/ε∞ of exact exchange, in one snapshot of PET-MAD's zero-point and 300 K vibrations. The sheet is cut from the 2H crystal, as r²SCAN+rVV10 relaxes that. Its edges are the free sheet's in HSE06, each moved as spin–orbit coupling moves r²SCAN's. The code is our DFT code, but for the crystal, the spin–orbit shifts and the glass's ε∞, which are VASP's.", "check_against_measurements": {"summary": "This method failed its check, against 20 barriers for holes by photoemission on MoS₂ and WS₂ of one or more layers. A change of insulator was 1.31 eV off (root mean square), where 0.5 was allowed and predicting no change gives 1.28. The values were 1.0 eV off, and the worst, one each of TiO₂ and ZnO, 2.5 eV. Three changes of channel on silica were 0.95 eV off, against 0.57. Six conduction edges by internal photoemission were from 0.4 eV too low to 1.4 eV too high. These figures are from before hydrogen was tethered to the anions in the melt. The channel's gap, which the barrier for electrons subtracts, is unchecked, as are the density, the permittivity and the bonds.", "properties": {}}, "caveats": ["The barriers rest on the dipoles of the film's faces, which the potential and the assumed amount of hydrogen set, and the standard errors leave that out. The potential feels no long-range field, and nothing keeps a film unpolarised. So a stack's barriers are for the film's middle, between faces whose own can differ by 2 eV. An insulator that is grown on a sheet may meet it quite differently, and its screening of the sheet's gap isn't included.", "A stack has a gap if r²SCAN gives it over 0.3 eV at its one k-point. The others are averaged in, and the mean is unsound if they are the majority.", "By our own rule, a cell is partly crystallised if its cations' strongest Bragg peak is over half a perfect crystal's. Glassy ones have 0.15 to 0.4 of it, and some lie between.", "The hybrid's gaps of these glasses can miss those of real films by about 2 eV either way. Silica's is 9.9 eV against a measured 8.9 (Afanas'ev and Stesmans, 2000).", "The quick quench leaves defects in some films, such as molecules of water, or silicon with under four anions."], "this_stack": {"electron_barrier_ev": 2.855, "hole_barrier_ev": 0.867, "r2scan_gap_at_one_k_point_ev": 1.726}, "mean_of_all_stacks": {"electron_barrier_ev": 3.191, "hole_barrier_ev": 0.532, "percent_with_a_gap": 100.0}, "partly_crystallised": false, "strongest_bragg_peak_of_the_cations": 0.349, "closest_pair_across_without_hydrogen": {"atoms": "S–O", "angstrom": 2.99}, "hydrogens_on_no_anion": 0, "oxygens_with_two_or_more_hydrogens": 0, "quench_ps": 14.4, "structure_from_learned_potential": {"lattice_angstrom": [[11.0, 0.0, 0.0], [-5.5, 9.526, 0.0], [0.0, 0.0, 25.198]], "sites_fractional": [["Mo", 0.1647, 0.6692, 0.0621], ["S", 0.8323, 0.3373, 0.0006], ["S", 0.832, 0.3363, 0.124], ["Mo", 0.3313, 0.0029, 0.0609], ["S", 0.9987, 0.668, 0.0002], ["S", 0.9991, 0.6717, 0.1236], ["Mo", 0.1658, 0.1723, 0.0603], ["S", 0.8307, 0.8366, 0.9994], ["S", 0.8321, 0.8378, 0.1228], ["Mo", 0.3319, 0.5036, 0.0618], ["S", 0.9986, 0.1718, 0.9994], ["S", 0.0006, 0.171, 0.1228], ["Mo", 0.4975, 0.8359, 0.0619], ["S", 0.1651, 0.5033, 0.0003], ["S", 0.1654, 0.503, 0.1238], ["Mo", 0.4982, 0.3378, 0.0611], ["S", 0.1648, 0.0032, 0.999], ["S", 0.163, 0.0049, 0.1208], ["Mo", 0.6646, 0.671, 0.0615], ["S", 0.3328, 0.3388, 0.9992], ["S", 0.3316, 0.3368, 0.1228], ["Mo", 0.8334, 0.0045, 0.0613], ["S", 0.4978, 0.6703, 0.0001], ["S", 0.4982, 0.6703, 0.1235], ["Mo", 0.6649, 0.1706, 0.0619], ["S", 0.331, 0.8351, 0.9999], ["S", 0.3311, 0.8368, 0.1233], ["Mo", 0.8326, 0.5042, 0.0622], ["S", 0.4991, 0.1706, 0.9997], ["S", 0.4972, 0.1709, 0.1228], ["Mo", 0.9972, 0.8355, 0.0607], ["S", 0.6666, 0.505, 0.0001], ["S", 0.6653, 0.5052, 0.1231], ["Mo", 0.9995, 0.337, 0.0619], ["S", 0.6648, 0.004, 0.0003], ["S", 0.6667, 0.0044, 0.1234], ["O", 0.2241, 0.8605, 0.4359], ["O", 0.9748, 0.7141, 0.882], ["O", 0.973, 0.4746, 0.7725], ["Sc", 0.4969, 0.3486, 0.5746], ["Y", 0.7572, 0.8039, 0.7236], ["Sc", 0.3778, 0.829, 0.6985], ["Sc", 0.3951, 0.4077, 0.3043], ["O", 0.2423, 0.274, 0.2516], ["Y", 0.6918, 0.0844, 0.3929], ["Sc", 0.4302, 0.5831, 0.6879], ["O", 0.1733, 0.7106, 0.6603], ["O", 0.0671, 0.9825, 0.5034], ["Y", 0.1969, 0.294, 0.6426], ["Y", 0.4019, 0.8788, 0.304], ["O", 0.3562, 0.0076, 0.6894], ["Y", 0.6158, 0.8582, 0.5982], ["O", 0.798, 0.9289, 0.5373], ["O", 0.8996, 0.699, 0.701], ["O", 0.2894, 0.5189, 0.6247], ["O", 0.0614, 0.0759, 0.3283], ["Sc", 0.3526, 0.0181, 0.6058], ["O", 0.1926, 0.3635, 0.3444], ["Y", 0.077, 0.6701, 0.8236], ["Sc", 0.8494, 0.1325, 0.5358], ["O", 0.6081, 0.7678, 0.788], ["O", 0.907, 0.7388, 0.5485], ["O", 0.904, 0.2029, 0.3533], ["Sc", 0.7323, 0.287, 0.6131], ["O", 0.2085, 0.082, 0.7586], ["O", 0.8247, 0.3084, 0.6835], ["Sc", 0.6406, 0.2259, 0.493], ["O", 0.1412, 0.9506, 0.6125], ["O", 0.0107, 0.2438, 0.4719], ["Sc", 0.2596, 0.5636, 0.3661], ["O", 0.2186, 0.1966, 0.4328], ["O", 0.5072, 0.1183, 0.4353], ["Y", 0.7364, 0.1453, 0.2489], ["O", 0.6232, 0.378, 0.6412], ["O", 0.4227, 0.6102, 0.3168], ["Y", 0.251, 0.6807, 0.5835], ["Sc", 0.7226, 0.965, 0.8173], ["Sc", 0.1063, 0.8185, 0.502], ["O", 0.5457, 0.2437, 0.759], ["O", 0.6794, 0.2381, 0.3236], ["Sc", 0.4246, 0.7437, 0.8106], ["Sc", 0.1549, 0.1942, 0.5071], ["Y", 0.0827, 0.7333, 0.3698], ["O", 0.3888, 0.226, 0.3287], ["O", 0.7644, 0.0778, 0.7458], ["O", 0.4614, 0.9216, 0.7749], ["O", 0.428, 0.8817, 0.62], ["O", 0.0612, 0.5101, 0.3971], ["Sc", 0.8463, 0.9728, 0.3143], ["O", 0.6081, 0.5679, 0.6989], ["Sc", 0.9593, 0.9315, 0.5868], ["Y", 0.1096, 0.9029, 0.6976], ["O", 0.8991, 0.0883, 0.2468], ["Sc", 0.1575, 0.4525, 0.7723], ["O", 0.799, 0.9414, 0.3998], ["O", 0.118, 0.2859, 0.8192], ["O", 0.9273, 0.6953, 0.4423], ["O", 0.6699, 0.0528, 0.4862], ["O", 0.9413, 0.3548, 0.2671], ["Sc", 0.7245, 0.5819, 0.2941], ["Sc", 0.0547, 0.1194, 0.7656], ["O", 0.8653, 0.5584, 0.338], ["O", 0.4495, 0.7384, 0.535], ["Y", 0.7253, 0.5089, 0.4176], ["O", 0.8907, 0.9524, 0.7972], ["Sc", 0.4863, 0.3373, 0.7016], ["O", 0.7835, 0.8132, 0.6326], ["O", 0.0671, 0.5945, 0.5162], ["O", 0.8366, 0.3204, 0.536], ["Sc", 0.2291, 0.0923, 0.2827], ["Y", 0.7538, 0.2645, 0.7688], ["O", 0.5906, 0.5098, 0.353], ["Y", 0.3208, 0.0899, 0.4004], ["Sc", 0.8706, 0.1428, 0.6798], ["O", 0.6491, 0.6556, 0.4481], ["O", 0.3379, 0.347, 0.5309], ["O", 0.7962, 0.3394, 0.4278], ["Sc", 0.7342, 0.6067, 0.6334], ["Sc", 0.865, 0.5464, 0.5355], ["O", 0.7687, 0.7694, 0.3093], ["O", 0.3794, 0.6247, 0.4323], ["O", 0.2527, 0.9691, 0.2304], ["O", 0.0342, 0.1626, 0.5785], ["O", 0.3561, 0.2328, 0.6319], ["O", 0.0581, 0.2901, 0.7129], ["O", 0.2874, 0.8799, 0.5382], ["Y", 0.8456, 0.8443, 0.4681], ["Sc", 0.0684, 0.1999, 0.3906], ["Y", 0.4685, 0.567, 0.5021], ["Y", 0.5873, 0.7278, 0.3731], ["O", 0.51, 0.0202, 0.2338], ["Sc", 0.0628, 0.2615, 0.2753], ["Sc", 0.3688, 0.0414, 0.7674], ["O", 0.5577, 0.8612, 0.8743], ["O", 0.7581, 0.166, 0.8455], ["O", 0.5817, 0.5635, 0.5788], ["Sc", 0.9856, 0.4154, 0.4662], ["O", 0.557, 0.4648, 0.2465], ["O", 0.9746, 0.0225, 0.6909], ["O", 0.4906, 0.8796, 0.3859], ["O", 0.8672, 0.5136, 0.611], ["O", 0.5352, 0.179, 0.5654], ["O", 0.7525, 0.0995, 0.6101], ["O", 0.2261, 0.5966, 0.8351], ["O", 0.1859, 0.8258, 0.766], ["O", 0.3179, 0.6311, 0.7384], ["Y", 0.4236, 0.8692, 0.4691], ["O", 0.2421, 0.9427, 0.3343], ["O", 0.2151, 0.6858, 0.3214], ["Y", 0.9739, 0.5525, 0.6885], ["O", 0.5564, 0.7947, 0.6811], ["O", 0.6599, 0.9735, 0.3079], ["Sc", 0.9, 0.3892, 0.3402], ["O", 0.6607, 0.4245, 0.5024], ["O", 0.335, 0.3833, 0.7147], ["H", 0.4296, 0.0227, 0.2185], ["H", 0.2123, 0.9421, 0.1957], ["H", 0.5323, 0.4472, 0.2096], ["H", 0.5956, 0.2471, 0.3226], ["H", 0.9341, 0.7602, 0.9007], ["H", 0.5374, 0.9032, 0.9038], ["H", 0.1345, 0.2977, 0.8566], ["H", 0.7534, 0.1896, 0.8818]]}, "structure_after_r2scan": {"lattice_angstrom": [[11.0, 0.0, 0.0], [-5.5, 9.526, 0.0], [0.0, 0.0, 25.198]], "sites_fractional": [["Mo", 0.2192, 0.7757, 0.0516], ["S", 0.8862, 0.4421, 0.9895], ["S", 0.8861, 0.4427, 0.1137], ["Mo", 0.3864, 0.1089, 0.051], ["S", 0.0532, 0.7756, 0.9893], ["S", 0.0526, 0.776, 0.1135], ["Mo", 0.2194, 0.2767, 0.0512], ["S", 0.8849, 0.9419, 0.9896], ["S", 0.8873, 0.9423, 0.1139], ["Mo", 0.3862, 0.6091, 0.0525], ["S", 0.0521, 0.2757, 0.9896], ["S", 0.0537, 0.2763, 0.1139], ["Mo", 0.5527, 0.9416, 0.0524], ["S", 0.2199, 0.6089, 0.99], ["S", 0.2188, 0.6092, 0.1141], ["Mo", 0.553, 0.4424, 0.0516], ["S", 0.2193, 0.1093, 0.989], ["S", 0.2185, 0.1097, 0.1118], ["Mo", 0.7194, 0.7756, 0.0524], ["S", 0.3867, 0.4438, 0.9897], ["S", 0.3859, 0.4415, 0.1138], ["Mo", 0.8868, 0.109, 0.0521], ["S", 0.5527, 0.7746, 0.991], ["S", 0.5528, 0.7755, 0.1147], ["Mo", 0.7195, 0.276, 0.0518], ["S", 0.3869, 0.9416, 0.9894], ["S", 0.3855, 0.9423, 0.1131], ["Mo", 0.8865, 0.6093, 0.0513], ["S", 0.5537, 0.2761, 0.9895], ["S", 0.5521, 0.275, 0.1136], ["Mo", 0.0522, 0.9416, 0.051], ["S", 0.7194, 0.6097, 0.9897], ["S", 0.7198, 0.6084, 0.1139], ["Mo", 0.0526, 0.4423, 0.0518], ["S", 0.7193, 0.1082, 0.9904], ["S", 0.7203, 0.1096, 0.1145], ["O", 0.2097, 0.8279, 0.4364], ["O", 0.91, 0.6412, 0.8816], ["O", 0.9575, 0.4416, 0.776], ["Sc", 0.4831, 0.3181, 0.5776], ["Y", 0.7379, 0.7691, 0.7283], ["Sc", 0.3619, 0.7963, 0.7017], ["Sc", 0.3799, 0.3859, 0.3069], ["O", 0.2313, 0.2589, 0.2532], ["Y", 0.6774, 0.0521, 0.3963], ["Sc", 0.4123, 0.5491, 0.6914], ["O", 0.1584, 0.6803, 0.6641], ["O", 0.0521, 0.9486, 0.5083], ["Y", 0.1807, 0.2597, 0.6464], ["Y", 0.4103, 0.8125, 0.3026], ["O", 0.3364, 0.9731, 0.6934], ["Y", 0.6004, 0.8266, 0.6022], ["O", 0.7819, 0.897, 0.5409], ["O", 0.8826, 0.6645, 0.7045], ["O", 0.272, 0.4861, 0.6281], ["O", 0.0522, 0.0619, 0.3281], ["Sc", 0.3361, 0.9872, 0.6097], ["O", 0.1878, 0.3442, 0.3474], ["Y", 0.0525, 0.6316, 0.828], ["Sc", 0.8355, 0.1012, 0.5395], ["O", 0.5891, 0.735, 0.7938], ["O", 0.8927, 0.707, 0.5521], ["O", 0.8907, 0.173, 0.3563], ["Sc", 0.7174, 0.2554, 0.6165], ["O", 0.1895, 0.0463, 0.7634], ["O", 0.8076, 0.2753, 0.6878], ["Sc", 0.6244, 0.1937, 0.4958], ["O", 0.1261, 0.9222, 0.6176], ["O", 1.0, 0.2146, 0.4747], ["Sc", 0.2443, 0.5386, 0.3721], ["O", 0.1987, 0.1525, 0.4345], ["O", 0.4899, 0.0842, 0.4379], ["Y", 0.717, 0.1089, 0.2538], ["O", 0.6098, 0.3477, 0.6446], ["O", 0.413, 0.6048, 0.3183], ["Y", 0.2356, 0.6505, 0.5868], ["Sc", 0.7039, 0.9338, 0.8209], ["Sc", 0.0916, 0.7852, 0.5034], ["O", 0.5282, 0.21, 0.762], ["O", 0.6611, 0.2026, 0.3267], ["Sc", 0.4042, 0.7119, 0.8143], ["Sc", 0.1414, 0.1605, 0.5097], ["Y", 0.0656, 0.7078, 0.3698], ["O", 0.3775, 0.205, 0.3304], ["O", 0.7474, 0.0448, 0.75], ["O", 0.4438, 0.89, 0.7777], ["O", 0.4126, 0.851, 0.6235], ["O", 0.0443, 0.4743, 0.4003], ["Sc", 0.8387, 0.9437, 0.3174], ["O", 0.5915, 0.5357, 0.7028], ["Sc", 0.9447, 0.8995, 0.5901], ["Y", 0.092, 0.8693, 0.7023], ["O", 0.8835, 0.0595, 0.2485], ["Sc", 0.1408, 0.4201, 0.7765], ["O", 0.7851, 0.9088, 0.4028], ["O", 0.1014, 0.2533, 0.8234], ["O", 0.9126, 0.6654, 0.4445], ["O", 0.6568, 0.0227, 0.4886], ["O", 0.9218, 0.3232, 0.2701], ["Sc", 0.7095, 0.5522, 0.2973], ["Sc", 0.0363, 0.085, 0.7702], ["O", 0.8457, 0.524, 0.3417], ["O", 0.4338, 0.7092, 0.5384], ["Y", 0.7105, 0.4794, 0.4212], ["O", 0.8719, 0.9186, 0.8023], ["Sc", 0.472, 0.307, 0.7048], ["O", 0.7688, 0.7821, 0.6368], ["O", 0.0519, 0.5642, 0.5187], ["O", 0.8217, 0.2887, 0.5388], ["Sc", 0.2214, 0.0734, 0.2829], ["Y", 0.7367, 0.233, 0.7723], ["O", 0.5737, 0.4861, 0.356], ["Y", 0.3056, 0.0544, 0.3987], ["Sc", 0.8544, 0.1102, 0.6842], ["O", 0.6376, 0.6251, 0.4532], ["O", 0.3259, 0.3149, 0.5324], ["O", 0.7791, 0.3072, 0.4309], ["Sc", 0.721, 0.5759, 0.6377], ["Sc", 0.8507, 0.5148, 0.5393], ["O", 0.7625, 0.7406, 0.3131], ["O", 0.37, 0.5944, 0.4359], ["O", 0.2775, 0.0061, 0.2189], ["O", 0.0201, 0.1298, 0.5812], ["O", 0.3426, 0.203, 0.6352], ["O", 0.0412, 0.2591, 0.7165], ["O", 0.2713, 0.8493, 0.541], ["Y", 0.8333, 0.815, 0.472], ["Sc", 0.0612, 0.1788, 0.3931], ["Y", 0.456, 0.538, 0.5071], ["Y", 0.5785, 0.6975, 0.3788], ["O", 0.4906, 0.9688, 0.235], ["Sc", 0.0465, 0.2329, 0.278], ["Sc", 0.3525, 0.0103, 0.7708], ["O", 0.5339, 0.8411, 0.8773], ["O", 0.7441, 0.136, 0.849], ["O", 0.5656, 0.5323, 0.5834], ["Sc", 0.968, 0.3822, 0.4697], ["O", 0.5438, 0.4529, 0.2476], ["O", 0.9571, 0.9899, 0.6963], ["O", 0.4779, 0.8467, 0.3885], ["O", 0.8544, 0.4813, 0.6147], ["O", 0.5212, 0.1479, 0.5689], ["O", 0.7395, 0.0689, 0.6136], ["O", 0.2058, 0.5629, 0.8395], ["O", 0.1634, 0.7882, 0.7716], ["O", 0.3009, 0.5984, 0.7425], ["Y", 0.4095, 0.8402, 0.472], ["O", 0.2059, 0.9132, 0.3313], ["O", 0.1992, 0.6579, 0.326], ["Y", 0.96, 0.5201, 0.6922], ["O", 0.5394, 0.761, 0.6853], ["O", 0.6511, 0.9384, 0.3113], ["Sc", 0.8824, 0.3571, 0.3439], ["O", 0.6472, 0.3938, 0.5062], ["O", 0.3181, 0.3496, 0.7181], ["H", 0.4115, 0.9854, 0.2235], ["H", 0.2688, 0.0427, 0.1851], ["H", 0.5102, 0.4319, 0.2117], ["H", 0.5767, 0.2108, 0.3262], ["H", 0.8698, 0.7013, 0.8805], ["H", 0.5119, 0.9027, 0.8967], ["H", 0.1101, 0.2602, 0.8613], ["H", 0.7396, 0.1585, 0.8856]]}, "definitions": "The barrier for holes is the channel's valence edge less the insulator's, and that for electrons is the insulator's conduction edge less the channel's. By our own rule, the glass's valence edge passes over one filled level for every 20 anions, which in oxides usually puts it 0.2 to 0.7 eV under the highest, and with nitrogen can put it further. Its conduction edge passes over up to as many empty levels that are spread over fewer than ten atoms.", "run_times": ["r²SCAN and HSE06 on the channel in our DFT code, 2 runs (3 to 12 atoms): 8 to 30 s each on 16 vCPUs (AMD EPYC, Intel Xeon).", "melt, quench and vibrations of the glass with PET-MAD, 6 runs (100 atoms): 2,386 to 2,491 s each on 4 vCPUs (AMD EPYC).", "r²SCAN relaxation of the glass in our DFT code, 6 runs (100 atoms): 140 to 402 s each on 16 vCPUs (AMD EPYC, Intel Xeon).", "levels of the glass in our DFT code, once with HSE06 and twice with dielectric-dependent PBE0, 6 runs (100 atoms): 221 to 456 s each on 16 vCPUs (AMD EPYC, Intel Xeon).", "melt and quench of the film with PET-MAD, 16 runs (127 atoms): 1,159 to 7,554 s each on 4 vCPUs (AMD EPYC, Intel Xeon).", "relaxation of the sheet on the film with PET-MAD and D3, 16 runs (163 atoms): 347 to 991 s each on 4 vCPUs (AMD EPYC, Intel Xeon).", "r²SCAN+rVV10 relaxation of the stack in our DFT code, 16 runs (163 atoms): 68 to 150 s each on 16 vCPUs (AMD EPYC, Intel Xeon)."]}